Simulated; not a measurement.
{"formula": "GaSn", "space_group": "Pm-3m", "property": "Mössbauer parameters", "of": {"nucleus": "119Sn"}, "method": {"name": "r²SCAN", "program": "dft", "known_error": "In our tests its isomer shifts missed 27 measured ones by 0.12 mm/s on average, and its splittings were typically a quarter off, and too large for tin(II)."}, "notes": ["The parameters are for atoms at rest. Velocities are for the γ ray of 23.87 keV.", "The isomer shift is against CaSnO₃ or SnO₂, from the density at the nucleus by a straight line that is fitted to the measured shifts of 27 sites. How well it ranks similar crystals hasn't been tested.", "The values leave out spin–orbit coupling.", "The remaining notes are on the crystal's structure and ground state.", "r²SCAN puts grey tin, the reference for Sn, about 0.1 eV per atom too far below white tin, the metal (against the real difference in Mehl et al., arXiv:2010.07168). So a metal's formation energy can be about 0.1 eV too high for each Sn atom, as our fit to measured intermetallics also finds, with a wide scatter. That changes its energy above the hull only where elemental Sn is a competing phase."], "structure": {"cell": {"a": 3.574}, "sites": [["Ga", "1a", 0, 0, 0], ["Sn", "1b", 0.5, 0.5, 0.5]], "relaxed_in": "r²SCAN", "starting_structure": "a calculated one from the Alexandria database"}, "values": {"sites": {"Sn": {"isomer_shift_mm_per_s": 2.8, "quadrupole_splitting_mm_per_s": 0}}}, "ground_state": {"method": "r²SCAN", "program": "dft", "energy_above_hull_meV_per_atom": 231, "magnetic_order": "none"}, "notes_on_the_results": {"notes": ["By Löwdin's projections, Sn's valence shell holds 1.54 s and 2.20 p electrons. These counts move charge from anions to cations, so they compare only between sites with like neighbours, and to about 0.03 electron. In a few test crystals an s electron was worth about +3.6 mm/s of shift, and a p electron −0.4."]}, "run_times": {"this_property": ["r²SCAN single point with electric field gradients, 2 runs (2 atoms): 8 s (8,788 k-points) and 15 s (21,296 k-points) on 4 vCPUs (AMD EPYC).", "r²SCAN single point (2 atoms, 4,394 k-points): 6 s on 4 vCPUs (AMD EPYC).", "Together these used 1.9 vCPU-minutes."]}}